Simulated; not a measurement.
{"formula": "Sr2P", "space_group": "Cmce", "property": "one free layer's structure and bands, and the energy to peel it off the crystal", "method": {"name": "r²SCAN+rVV10", "program": "dft", "known_error": "In our tests its exfoliation energies lay within the wide scatter of measurements for three crystals and 35% under the one measurement for a fourth, and of gapless layers only graphene has been compared, whose work function it put 0.3 eV too low."}, "notes": ["The layer's values leave out spin–orbit coupling.", "The layer was relaxed with about 14 Å of vacuum between its images, keeping its symmetry, and wasn't tested for distortions or unstable vibrations. Its cell is converged to about 0.3% by its stress, with any steps made between relaxations in fixed cells.", "The space group and the ground state are the bulk crystal's, as are the sizes of the errors in the later notes, though their warnings about the method hold for the layer too."], "caution": "Some of these results are doubtful; see the notes after them.", "structure": {"free_layer": {"layer_group_in_its_standard_setting": "p-3m1", "cell": {"a": 4.441, "b": 4.441, "gamma": 120.0}, "columns": ["element", "x", "y", "height_Å"], "atoms": [["Sr", 0.6667, 0.3333, -1.574], ["Sr", 0.3333, 0.6667, 1.574], ["P", 0.0, 0.0, 0.0]], "relaxed_in": "r²SCAN+rVV10"}, "bulk_crystal": {"cell": {"a": 4.455, "b": 7.658, "c": 14.941}, "sites": [["Sr", "8f", 0, 0.166, 0.3954], ["P", "4a", 0, 0, 0]], "relaxed_in": "r²SCAN+rVV10", "starting_structure": "a calculated one from the Alexandria database"}}, "values": {"exfoliation_energy_meV_per_Å2": 44.6, "exfoliation_energy_meV_per_atom": 254, "exfoliation_energy_from_a_better_stacking_meV_per_Å2": 45.0, "layer_band_gap_eV": 0.0, "layer_states_at_fermi_level_per_eV_per_atom": 0.91, "layer_work_function_eV": 3.2, "layer_magnetic_order": "none", "layer_thickness_between_outermost_nuclei_Å": 3.15, "layer_strain_when_freed_percent": {"least": -0.3, "greatest": 0.4}, "layer_spacing_in_the_crystal_Å": 7.47, "shortest_contact_between_layers_Å": 4.88}, "ground_state": {"method": "r²SCAN+rVV10", "program": "dft", "energy_above_hull_meV_per_atom": 79, "magnetic_order": "none"}, "notes_on_the_results": {"notes": ["Those differ slightly, which adds to the error of any difference between the runs, and can by itself fail a check.", "By an estimate from runs of rigid layers, the crystal would gain 0.4 meV/Å² by sliding its layers to another stacking.", "The shortest contact between the crystal's layers is Sr–Sr, which may be partly a chemical bond, unlike those in the van der Waals crystals of our tests.", "The remaining notes are on the crystal's structure and ground state.", "Another structure of this formula, one from OQMD in space group R-3m, lies 10 meV per atom below the crystal."]}, "run_times": {"this_property": ["r²SCAN+rVV10 single point, 7 runs (6 atoms, 845 k-points): 9 to 34 s each on 16 vCPUs (AMD EPYC), summing to 2.6 min.", "r²SCAN+rVV10 single point, 2 runs (3 atoms, 169 k-points, cell with vacuum): 13 to 16 s each on 4 vCPUs (AMD EPYC).", "r²SCAN+rVV10 relaxation in a fixed cell, 4 runs (3 atoms, 169 k-points, cell with vacuum): from 16 s to 17 s (both of those: 3 steps) on 16 vCPUs (AMD EPYC), summing to 66 s.", "r²SCAN+rVV10 single point with band energies (3 atoms, 169 k-points, bands at 111 k-points, cell with vacuum): 21 s on 4 vCPUs (AMD EPYC).", "Together these used 62 vCPU-minutes."]}}